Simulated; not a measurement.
{"formula": "Zr3CoB7", "space_group": "Cmcm", "property": "Bader charges", "method": {"name": "r²SCAN, with Bader's analysis of the density", "program": "our DFT code", "known_error": "In our tests on over 100 crystals, our DFT code's and VASP's mean charges of an element differed by 0.01 e in the median, and by about 0.3 e at most, in perchlorates, where our DFT code's match a calculation with all the electrons."}, "notes": ["Sites are numbered by element in the order of the structure's list, and are given only where an element's atoms differ by 0.05 e or more.", "A Bader charge is not an oxidation state: in a salt it's usually smaller, and in an alloy it also counts how the atoms share the space.", "Our own script averages the atoms' charges, and gives any maximum of the density on a bond between two like atoms of a non-metal or metalloid to those atoms.", "Electrons between the atoms, as in an electride, count as an atom's unless the density has a maximum there.", "The remaining notes are on the crystal's structure and ground state.", "r²SCAN puts the magnetic metals Cr, Fe and Co too low in energy beside many of their compounds, so one that has been made can seem unstable, most of all where that element is among its competing phases."], "structure": {"cell": {"a": 3.268, "b": 14.856, "c": 9.012}, "sites": [["Zr", "4c", 0, 0.2464, 0.25], ["Zr", "8f", 0, 0.1059, 0.5551], ["Co", "4c", 0, 0.0509, 0.25], ["B", "4c", 0, 0.4454, 0.25], ["B", "8f", 0, 0.2738, 0.5328], ["B", "8f", 0, 0.3687, 0.6516], ["B", "8f", 0, 0.4829, 0.5933]], "relaxed_in": "r²SCAN", "starting_structure": "a calculated one from the Alexandria database"}, "values": {"mean_charges_e": {"Zr": 1.63, "Co": 0.22, "B": -0.73}, "charges_of_unlike_sites_e": {"Zr1": 1.57, "Zr2": 1.67, "B1": -0.99, "B2": -0.86, "B3": -0.6, "B4": -0.6}, "mean_basin_volumes_Å3": {"Zr": 12.3, "Co": 9.5, "B": 9.0}}, "ground_state": {"method": "r²SCAN", "program": "our DFT code", "energy_above_hull_meV_per_atom": 84, "magnetic_order": "none"}, "run_times": {"this_property": ["Our DFT code, r²SCAN single point with Bader charges (22 atoms, 450 k-points): 19 s on 16 vCPUs (AMD EPYC)."]}}